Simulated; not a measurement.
{"formula": "Ba2YInSe5", "space_group": "Cmc2_1", "property": "spin–orbit splittings at the band edges", "method": {"name": "r²SCAN with spin–orbit coupling", "program": "dft", "known_error": "In our tests on 11 semiconductors with no atom heavier than tellurium, r²SCAN's split-off energies were typically 5% under the measured ones (in Carrier and Wei, arXiv:cond-mat/0403409), while its gaps are usually too narrow, and its spin splittings have had only one test against measurement (Sakano et al., arXiv:1205.3005)."}, "notes": ["The bands, and so the gap, were made self-consistent with spin–orbit coupling, with no atom moved.", "Coordinates of k are in the reciprocal axes of the conventional cell.", "The remaining notes are on the crystal's structure and ground state.", "The gap in r²SCAN+rVV10 is typically 20 to 30% too narrow, by our tests."], "caution": "Some of these results are doubtful; see the notes after them.", "values": {"r²SCAN_gap_without_the_coupling_eV": 1.6, "r²SCAN_gap_with_the_coupling_eV": 1.51, "valence_top_at": "near k = (0, 0.01, 0)", "conduction_bottom_at": "near k = (0, 0.01, 0)", "valence_spin_splitting_meV": 1, "valence_spin_splitting_coefficient_α_eV_Å": 0.13, "conduction_spin_splitting_meV": 0, "conduction_spin_splitting_coefficient_α_eV_Å": 0.14}, "measured": ["Measured: band gap 2.31 eV (powder, diffuse reflectance)."], "structure": {"cell": {"a": 4.27, "b": 18.793, "c": 13.337}, "sites": [["Ba", "4a", 0, 0.1171, 0], ["Ba", "4a", 0, 0.1327, 0.3675], ["Y", "4a", 0, 0.2105, 0.6635], ["In", "4a", 0, 0.4484, 0.2448], ["Se", "4a", 0, 0.0497, 0.6314], ["Se", "4a", 0, 0.291, 0.0235], ["Se", "4a", 0, 0.3129, 0.3121], ["Se", "4a", 0, 0.3568, 0.681], ["Se", "4a", 0, 0.4947, 0.9162]], "relaxed_in": "r²SCAN+rVV10", "starting_structure": "a measured one from the Crystallography Open Database"}, "ground_state": {"method": "r²SCAN+rVV10", "program": "dft", "energy_above_hull_meV_per_atom": 0, "magnetic_order": "none"}, "notes_on_the_results": {"notes": ["Without the coupling, the valence edge at Γ has three levels within 121 meV. With it, the second pair of levels there lies 95 meV lower than the first, and the third 273 meV lower. The closest fit to one threefold level has a split-off energy of 208 meV. That doesn't count as a value, since without the coupling another level lies only 111 meV beyond them, and may be among those pairs.", "Without the coupling, the conduction edge isn't a threefold level that lies clear of the other bands, so it gets no split-off energy.", "Spins at the valence edge: the band's two branches lie within 1 meV of each other. Near Γ they part by 2αk, with a linear coefficient α of 0.13 eV Å along [0 1 0] and next to nothing across it. The spins keep mostly to one axis, along [1 0 0]. Their component along it makes up 99% of their squared length, with each direction of k weighted by its splitting squared.", "Spins at the conduction edge: the band's two branches lie within 1 meV of each other. Near Γ they part by 2αk, with a linear coefficient α of 0.14 eV Å along [1 0 0], 0.05 along [0 1 0], and next to nothing at right angles to both. The spins mix Rashba's pattern with Dresselhaus's. Their component along any one axis makes up at most 88% of their squared length, with each direction of k weighted by its splitting squared."]}, "run_times": {"this_property": ["r²SCAN single point, 2 runs (18 atoms): 15 s (20 k-points) and 75 s (80 k-points) on 4 vCPUs.", "r²SCAN single point with band energies (18 atoms, 20 k-points, bands at 54 k-points): 83 s on 16 vCPUs (AMD EPYC).", "r²SCAN single point with band energies (18 atoms, 20 k-points, bands at 5 k-points): 31 s on 4 vCPUs (AMD EPYC).", "r²SCAN+SOC single point with band energies (18 atoms, 20 k-points, with a search for the band edges): 13 min on 16 vCPUs (AMD EPYC).", "Together these used 4.0 vCPU-hours."]}}